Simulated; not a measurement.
{"material": "amorphous Sr₀.₇Sc₀.₃O₁.₁₅ on 4H-SiC", "family": "amorphous insulators on GaN and silicon carbide", "design": {"channel": "4H-SiC", "host": "Sr", "guest": "Sc", "share": 0.3, "nitrogen": 0}, "what": "one cell of amorphous Sr₀.₇Sc₀.₃O₁.₁₅", "formula": "Sc14Sr33O54", "method": "Quenched from the melt with the learned potential PET-MAD, which also gave the vibrations, and relaxed with its cell in r²SCAN (our DFT code). The gap with vibrations is from one snapshot, so its difference from the gap at rest is noisy. A gap is at Γ. It passes over one filled level for every 20 anions, and up to as many empty ones that are spread over fewer than ten atoms. Our DFT code is version 0.2.0, and VASP is version 6.6.1, in our patched build r10. PET-MAD gives forces in two ways, as the gradient of its energy and by a quicker direct prediction, which needn't agree with it. This cell was quenched with the gradient, and the glasses in the method's own check against measurements with the direct forces. The optical permittivity is from r²SCAN in VASP.", "check_against_measurements": {"summary": "Barriers for holes were compared with 18 photoemission values from three groups, mostly of simple oxides on GaN. A change of insulator within one group's values was 0.63 eV off, against 1.03 eV for predicting no change, but among the metal oxides alone it was hardly better than predicting no change. Barriers for electrons failed the same check (1.6 eV off, no better than no change), and oxynitrides, the interface's own dipole and the other properties are unchecked.", "properties": {"barrier for holes": {"bar": "missed, with an error in a change of 0.63 eV, where 0.5 was allowed and predicting no change gives 1.03", "least_change_taken_as_resolved": "0.65 eV"}}, "failed": {"barrier for electrons": "an error in a change of 1.63 eV, against a bar of 0.50 and 1.60 for predicting no change"}}, "known_limit": "Against 12 measured cases on GaN and SiC, ten of this method's conduction edges were within about 0.8 eV, as often high as low. MgO's was about 3 eV too low, and that of an oxide of Al and Ti 1.5 eV too high. So a change in the barrier for electrons between insulators was no better than predicting none.", "caveats": ["By our own rule, a cell is partly crystallised if its cations' strongest Bragg peak is over half a perfect crystal's. Glassy ones have 0.15 to 0.4 of it, and some lie between.", "The hybrid's gaps of these glasses can miss those of real films by about 2 eV either way. Silica's is 9.9 eV against a measured 8.9 (Afanas'ev and Stesmans, 2000), and MgO's barriers on GaN are 2.3 eV for holes and 0.1 for electrons, against a measured 1.2 and 2.8 (Supardan and colleagues, 2019)."], "quench_ps": 14.4, "partly_crystallised": false, "density_g_cm3": 4.221, "optical_permittivity_zz": 3.458, "gap_ev": {"r2scan": 3.137, "hse06": 4.079, "dielectric_dependent_pbe0": 5.138, "dielectric_dependent_pbe0_with_vibrations": 4.916}, "cations": {"Sc": {"anions_around": 4.857, "median_bond_angstrom": 2.048}, "Sr": {"anions_around": 5.727, "median_bond_angstrom": 2.535}}, "largest_force_left_ev_angstrom": 0.023, "structure_from_learned_potential": {"lattice_angstrom": [[12.084, 0.0, 0.0], [0.0, 12.084, 0.0], [0.0, 0.0, 12.084]], "sites_fractional": [["O", 0.6924, 0.4331, 0.3772], ["O", 0.2253, 0.3407, 0.5314], ["O", 0.3022, 0.872, 0.1211], ["O", 0.5878, 0.7077, 0.1663], ["Sr", 0.323, 0.9877, 0.2898], ["O", 0.3488, 0.8254, 0.6409], ["O", 0.1971, 0.1524, 0.7925], ["O", 0.4638, 0.9177, 0.44], ["O", 0.8288, 0.9896, 0.4556], ["Sc", 0.2604, 0.8828, 0.9612], ["Sc", 0.8607, 0.1322, 0.3892], ["O", 0.4565, 0.322, 0.4124], ["O", 0.6818, 0.096, 0.0637], ["Sc", 0.3799, 0.1367, 0.7803], ["Sr", 0.6886, 0.8609, 0.0606], ["O", 0.77, 0.2652, 0.8449], ["Sc", 0.0788, 0.1683, 0.2104], ["O", 0.0389, 0.2187, 0.0502], ["Sr", 0.8226, 0.841, 0.3258], ["Sr", 0.6553, 0.3076, 0.0054], ["Sr", 0.5468, 0.5227, 0.2615], ["Sr", 0.1165, 0.1431, 0.5816], ["Sr", 0.8267, 0.3615, 0.2355], ["Sr", 0.5104, 0.6574, 0.9912], ["O", 0.3673, 0.7626, 0.8888], ["Sc", 0.6189, 0.2982, 0.43], ["Sr", 0.4945, 0.7343, 0.5354], ["Sr", 0.0655, 0.3787, 0.4251], ["O", 0.6509, 0.9272, 0.2526], ["O", 0.6496, 0.2289, 0.574], ["Sr", 0.9581, 0.3604, 0.9165], ["O", 0.2963, 0.1032, 0.494], ["O", 0.7019, 0.182, 0.3431], ["Sr", 0.2958, 0.6798, 0.1956], ["Sc", 0.0961, 0.9931, 0.818], ["O", 0.8862, 0.8678, 0.0922], ["Sc", 0.367, 0.9683, 0.5608], ["Sr", 0.6346, 0.0222, 0.5259], ["Sr", 0.4606, 0.0626, 0.0249], ["Sr", 0.6955, 0.5676, 0.5275], ["O", 0.341, 0.5559, 0.0525], ["Sr", 0.1781, 0.6094, 0.923], ["O", 0.1638, 0.2916, 0.2697], ["O", 0.5484, 0.4817, 0.8784], ["Sr", 0.1488, 0.4482, 0.1455], ["Sr", 0.9626, 0.5567, 0.6846], ["Sc", 0.6339, 0.085, 0.2226], ["Sr", 0.9342, 0.783, 0.9008], ["O", 0.1835, 0.3703, 0.9395], ["O", 0.4958, 0.5342, 0.5802], ["O", 0.5177, 0.3682, 0.1432], ["O", 0.3518, 0.9895, 0.8726], ["O", 0.7307, 0.7222, 0.9253], ["O", 0.0996, 0.9588, 0.6513], ["O", 0.6643, 0.7407, 0.4145], ["O", 0.5032, 0.1963, 0.8737], ["O", 0.5846, 0.9101, 0.8899], ["O", 0.0625, 0.5817, 0.5091], ["O", 0.9515, 0.221, 0.4879], ["O", 0.2041, 0.5483, 0.3169], ["Sr", 0.3953, 0.3801, 0.9798], ["Sc", 0.6971, 0.8055, 0.7784], ["O", 0.7721, 0.4729, 0.6746], ["O", 0.9663, 0.5727, 0.8998], ["Sr", 0.8983, 0.918, 0.6333], ["O", 0.4324, 0.6801, 0.3484], ["Sr", 0.9014, 0.0664, 0.0295], ["Sr", 0.2987, 0.53, 0.4898], ["Sr", 0.7526, 0.5347, 0.8659], ["O", 0.4742, 0.0979, 0.2239], ["Sr", 0.9097, 0.6114, 0.1017], ["Sr", 0.8402, 0.288, 0.6564], ["O", 0.8474, 0.7433, 0.7157], ["O", 0.1348, 0.0291, 0.2626], ["O", 0.5567, 0.7446, 0.7274], ["O", 0.3876, 0.2771, 0.6872], ["O", 0.9704, 0.4935, 0.2663], ["O", 0.1328, 0.8233, 0.8572], ["O", 0.4632, 0.0301, 0.6761], ["Sc", 0.1809, 0.1924, 0.9648], ["Sr", 0.3731, 0.268, 0.2347], ["O", 0.1041, 0.6613, 0.1048], ["O", 0.9987, 0.7626, 0.3178], ["Sr", 0.5746, 0.3534, 0.7199], ["O", 0.8063, 0.4354, 0.0555], ["Sc", 0.5554, 0.7916, 0.3051], ["O", 0.138, 0.0148, 0.9817], ["Sr", 0.4248, 0.5947, 0.754], ["Sc", 0.3591, 0.2547, 0.5274], ["Sr", 0.675, 0.0847, 0.8262], ["Sc", 0.4511, 0.8719, 0.7923], ["O", 0.9132, 0.162, 0.238], ["O", 0.9336, 0.9905, 0.8367], ["O", 0.3154, 0.1999, 0.0517], ["O", 0.0089, 0.3615, 0.716], ["Sc", 0.0543, 0.6162, 0.3493], ["Sr", 0.1999, 0.373, 0.7358], ["O", 0.2305, 0.5754, 0.7185], ["Sr", 0.1685, 0.7621, 0.6656], ["Sr", 0.0761, 0.8633, 0.1643], ["O", 0.7131, 0.9486, 0.6886]]}, "structure_after_r2scan": {"lattice_angstrom": [[11.782, -0.211, 0.392], [-0.211, 12.059, -0.191], [0.392, -0.191, 12.161]], "sites_fractional": [["O", 0.7256, 0.4347, 0.3636], ["O", 0.2466, 0.3041, 0.5123], ["O", 0.3017, 0.8738, 0.1261], ["O", 0.5656, 0.7148, 0.1605], ["Sr", 0.3812, 0.9787, 0.3035], ["O", 0.3611, 0.7978, 0.6491], ["O", 0.204, 0.1602, 0.8224], ["O", 0.4736, 0.8858, 0.4507], ["O", 0.8204, 0.9967, 0.4611], ["Sc", 0.2368, 0.8353, 0.9674], ["Sc", 0.8795, 0.1267, 0.3833], ["O", 0.4772, 0.328, 0.4081], ["O", 0.7077, 0.0909, 0.0569], ["Sc", 0.375, 0.132, 0.7946], ["Sr", 0.6748, 0.8642, 0.062], ["O", 0.7399, 0.2824, 0.8446], ["Sc", 0.0989, 0.16, 0.2015], ["O", 0.9899, 0.2472, 0.057], ["Sr", 0.8394, 0.8603, 0.3137], ["Sr", 0.6343, 0.2941, 0.0241], ["Sr", 0.6025, 0.5234, 0.2294], ["Sr", 0.1544, 0.1116, 0.4808], ["Sr", 0.8665, 0.363, 0.2158], ["Sr", 0.4986, 0.6652, 0.9824], ["O", 0.3518, 0.7429, 0.8889], ["Sc", 0.6417, 0.3019, 0.4122], ["Sr", 0.5253, 0.7145, 0.5435], ["Sr", 0.06, 0.3749, 0.4702], ["O", 0.6372, 0.9326, 0.2589], ["O", 0.6369, 0.2327, 0.5568], ["Sr", 0.9305, 0.3675, 0.9109], ["O", 0.363, 0.0892, 0.4844], ["O", 0.7356, 0.1927, 0.3133], ["Sr", 0.3137, 0.679, 0.2119], ["Sc", 0.1431, 0.9937, 0.7975], ["O", 0.8761, 0.8548, 0.1014], ["Sc", 0.3623, 0.9476, 0.578], ["Sr", 0.6302, 0.0229, 0.5431], ["Sr", 0.3468, 0.0666, 0.0557], ["Sr", 0.7676, 0.5728, 0.5024], ["O", 0.3051, 0.558, 0.06], ["Sr", 0.1598, 0.5885, 0.916], ["O", 0.0462, 0.293, 0.2892], ["O", 0.5201, 0.4937, 0.8718], ["Sr", 0.1468, 0.4368, 0.1575], ["Sr", 0.9615, 0.5588, 0.6933], ["Sc", 0.6463, 0.0867, 0.211], ["Sr", 0.9462, 0.7951, 0.896], ["O", 0.1586, 0.3817, 0.9283], ["O", 0.4904, 0.5205, 0.5872], ["O", 0.4914, 0.3828, 0.1445], ["O", 0.3137, 0.973, 0.8747], ["O", 0.7289, 0.7264, 0.9226], ["O", 0.1838, 0.9671, 0.6263], ["O", 0.6915, 0.7253, 0.3912], ["O", 0.4641, 0.1856, 0.9166], ["O", 0.572, 0.8993, 0.8954], ["O", 0.9722, 0.5582, 0.4886], ["O", 0.9626, 0.1926, 0.5055], ["O", 0.1941, 0.5455, 0.3309], ["Sr", 0.3794, 0.3868, 0.9858], ["Sc", 0.6994, 0.8104, 0.7833], ["O", 0.7678, 0.4746, 0.6724], ["O", 0.9487, 0.5726, 0.8999], ["Sr", 0.9061, 0.9464, 0.6385], ["O", 0.4502, 0.6517, 0.357], ["Sr", 0.9149, 0.0518, 0.033], ["Sr", 0.3549, 0.4971, 0.4515], ["Sr", 0.7306, 0.533, 0.871], ["O", 0.4862, 0.1167, 0.2024], ["Sr", 0.8911, 0.6392, 0.0872], ["Sr", 0.8304, 0.279, 0.6583], ["O", 0.8604, 0.7648, 0.71], ["O", 0.2162, 0.0891, 0.2848], ["O", 0.5601, 0.7393, 0.7341], ["O", 0.3951, 0.2656, 0.6967], ["O", 0.9771, 0.5364, 0.2188], ["O", 0.138, 0.8283, 0.8253], ["O", 0.4605, 0.0129, 0.6941], ["Sc", 0.1418, 0.2209, 0.975], ["Sr", 0.3694, 0.2662, 0.257], ["O", 0.1043, 0.7464, 0.0364], ["O", 0.0293, 0.777, 0.3353], ["Sr", 0.5758, 0.3815, 0.7038], ["O", 0.7624, 0.4555, 0.0714], ["Sc", 0.5646, 0.7803, 0.3153], ["O", 0.1263, 0.0575, 0.047], ["Sr", 0.3983, 0.596, 0.7466], ["Sc", 0.3985, 0.2423, 0.5346], ["Sr", 0.6481, 0.0858, 0.8543], ["Sc", 0.4422, 0.8648, 0.7976], ["O", 0.9625, 0.0555, 0.2531], ["O", 0.9768, 0.9993, 0.8297], ["O", 0.2394, 0.2537, 0.1043], ["O", 0.9994, 0.3662, 0.708], ["Sc", 0.0412, 0.6165, 0.3483], ["Sr", 0.1939, 0.3506, 0.7241], ["O", 0.1967, 0.5646, 0.7082], ["Sr", 0.1688, 0.7508, 0.6477], ["Sr", 0.0882, 0.8915, 0.182], ["O", 0.7198, 0.9651, 0.7069]]}, "run_times": ["r²SCAN and HSE06 on the channel's crystal in our DFT code (8 atoms): 8 s on 16 vCPUs (Intel Xeon).", "melt and quench of the insulator on the channel with PET-MAD, 10 runs (279 atoms): 1,372 to 1,769 s each on 16 vCPUs (AMD EPYC).", "r²SCAN relaxation of the stack in our DFT code, 10 runs (375 atoms): 233 to 799 s each on 16 vCPUs (Intel Xeon).", "melt, quench and vibrations of the glass with PET-MAD, on its energy's gradient, 6 runs (101 atoms): 3,146 to 3,506 s each on 4 vCPUs (AMD EPYC).", "r²SCAN relaxation of the glass in our DFT code, 6 runs (101 atoms): 205 to 567 s each on 16 vCPUs (AMD EPYC, Intel Xeon).", "levels of the glass in our DFT code, once with HSE06 and twice with dielectric-dependent PBE0, 6 runs (101 atoms): 300 to 724 s each on 16 vCPUs (AMD EPYC, Intel Xeon)."]}